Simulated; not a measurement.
{"formula": "ZrTiCo", "space_group": "Imma", "property": "magnetic ordering temperature, exchange couplings and magnons", "method": {"name": "r²SCAN linear response, with a classical Monte Carlo", "program": "The DFT code and UppASD 6.0.2"}, "notes": ["The spins are turned slightly, with all the electrons free to relax, and the energy is mapped on E = −Σ J e·e over pairs of unit vectors, so a positive J favours parallel spins.", "The response is on a k-mesh of 500 points, with 132 empty bands and a smearing of 0.1 eV.", "The model leaves out anisotropy, which can hold a collinear order against a small gain.", "The Curie–Weiss temperature is much rougher than an ordering temperature, and can have the wrong sign where couplings compete.", "A coupling's neighbours are the number of such pairs that an atom of its first site has, on average.", "The remaining notes are on the crystal's structure and ground state.", "r²SCAN puts the magnetic metals Cr, Fe and Co too low in energy beside many of their compounds, so one that has been made can seem unstable, most of all where that element is among its competing phases."], "caution": "Some of these results are doubtful; see the notes after them.", "values": {"neel_temperature_K": null, "mean_field_temperature_K": null, "curie_weiss_temperature_K": -23, "model_keeps_the_order": false, "magnon_bandwidth_meV": null, "mean_spins_within_spheres_μB": {"Co": 0.35}, "chief_couplings": [{"pair": "Co–Co", "distance_Å": 2.66, "neighbours": 2, "spins": "opposed", "J_meV": -2.36}, {"pair": "Co–Co", "distance_Å": 4.31, "neighbours": 4, "spins": "parallel", "J_meV": 1.14}, {"pair": "Co–Co", "distance_Å": 5.06, "neighbours": 4, "spins": "opposed", "J_meV": -0.64}, {"pair": "Co–Co", "distance_Å": 5.06, "neighbours": 4, "spins": "opposed", "J_meV": -0.2}, {"pair": "Co–Co", "distance_Å": 5.31, "neighbours": 2, "spins": "parallel", "J_meV": -0.79}, {"pair": "Co–Co", "distance_Å": 5.46, "neighbours": 2, "spins": "parallel", "J_meV": 0.27}, {"pair": "Co–Co", "distance_Å": 6.67, "neighbours": 2, "spins": "parallel", "J_meV": -0.7}]}, "structure": {"cell": {"a": 5.31, "b": 5.46, "c": 6.674}, "sites": [["Zr", "4e", 0, 0.25, 0.609], ["Ti", "4a", 0, 0, 0], ["Co", "4c", 0.25, 0.25, 0.25]], "relaxed_in": "r²SCAN", "starting_structure": "a calculated one from the Alexandria database"}, "ground_state": {"method": "r²SCAN", "program": "dft", "energy_above_hull_meV_per_atom": 62, "magnetic_order": "antiferromagnetic", "kind_of_order_is_decided_in_this_method": false}, "notes_on_the_results": {"notes": ["In this calculation it is a metal.", "All of one atom's couplings add up to: Co +11.1 meV. In such a sum each counts as positive where it favours this order. The model fades them out between 7 and 14 Å, and each sum is of the faded ones, though the chief couplings are given whole. In the model, parallel spins lie 8.6 meV per spin above this order, with the structure held.", "Cooled in UppASD, the model ends in a spiral or canted state, 0.09 meV per spin below this order. That gain is 1.5% of the cooled state's energy. In that state the Co–Co pairs at 5.31 Å that are parallel in this order have a mean cosine of +0.50, and the Co–Co pairs at 9.06 Å that are opposed in this order have a mean cosine of 0.00.", "In a classical Monte Carlo (UppASD) the cooled state orders at 29 K, against 43 K in mean field. Since that state isn't the collinear order that was calculated, neither of its temperatures is given as a value. Moments this small change their size as they turn, which the model leaves out, so the temperatures may be wrong by a factor of two or more.", "The remaining notes are on the crystal's structure and ground state.", "The magnetic order is undecided, since the lowest states are too close to rank with confidence. DFT often gives a metal weak moments that the real one lacks, so this one's may not be real."]}, "run_times": {"this_property": ["r²SCAN single point (12 atoms, 72 k-points, spin-polarised, light settings): 44 s on 4 vCPUs (Intel Xeon).", "r²SCAN single point with exchange couplings (12 atoms, 500 k-points, spin-polarised): 32 min on 16 vCPUs (AMD EPYC).", "UppASD, classical Heisenberg Monte Carlo temperature scan with the model's ground state (4 spins and 500 couplings per cell, supercells of some thousands of spins): 79 s on 16 vCPUs (AMD EPYC).", "Together these used 9.0 vCPU-hours."]}}